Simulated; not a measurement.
{"formula": "LaNb7O19", "space_group": "P321", "property": "vacancy", "of": {"defect": "O vacancy", "charge": 0}, "method": {"name": "r²SCAN supercell, relaxed in a fixed cell", "program": "dft", "known_error": "In 25 pure metals the vacancy's energy was 0.3 eV from the measured one on average and up to 1.1 eV off, and O's in twelve oxides 0.8 eV and up to 1.9; no alloy or metallic compound was checked, and of magnetic compounds only two oxides, whose O vacancies were 0.3 and 0.9 eV too high."}, "notes": ["Only the neutral defect was calculated, though in a crystal with a gap a charged one may cost less.", "An element's sites are numbered in the order in which the structure lists them.", "The remaining notes are on the crystal's structure and ground state.", "The gap in r²SCAN is typically 20 to 30% too narrow, by our tests."], "values": {"formation_energy_with_its_atom_put_in_its_element_eV": null, "element_as": null, "change_of_net_moment_muB": null}, "structure": {"cell": {"a": 6.255, "c": 20.11}, "sites": [["La", "2d", "1/3", "2/3", 0.1537], ["Nb", "2d", "1/3", "2/3", 0.8414], ["Nb", "3e", 0.6448, 0, 0], ["Nb", "3f", 0.359, 0, 0.5], ["Nb", "6g", 0.0004, 0.359, 0.3124], ["O", "2d", "1/3", "2/3", 0.0226], ["O", "2d", "1/3", "2/3", 0.2854], ["O", "2d", "1/3", "2/3", 0.511], ["O", "2d", "1/3", "2/3", 0.6821], ["O", "3e", 0.2429, 0, 0], ["O", "3f", 0.757, 0, 0.5], ["O", "6g", -0.0002, 0.7546, 0.6927], ["O", "6g", 0.0347, 0.4133, 0.4032], ["O", "6g", 0.0537, 0.4287, 0.7907], ["O", "6g", 0.0575, 0.6206, 0.9058]], "relaxed_in": "r²SCAN", "starting_structure": "a measured one from the Crystallography Open Database"}, "ground_state": {"method": "r²SCAN", "program": "dft", "energy_above_hull_meV_per_atom": 0, "magnetic_order": "none"}, "notes_on_the_results": {"notes": ["Its energy isn't settled. The crystal itself has a lower form, into which the defect lets it relax. With the atom put back, the supercell of 162 atoms relaxes to 1 meV per atom under the crystal, or 0.21 eV in all. There O has moved furthest, by 0.23 Å, and to within 0.1 Å the space group is P3. In a supercell of 162 atoms that repeats every 10.8 Å, the calculation gave 3.67 eV for the vacancy on O4, against O₂ molecules. The vacancy is set against the supercell relaxed without it, which lies 0.21 eV under the undistorted crystal. A lone vacancy's energy in this crystal may be very different, so nothing here counts as a value. A learned potential (PET-OMat) gave DFT its first guess."]}, "run_times": {"this_property": ["Choice of a supercell: 2 s on 16 vCPUs (AMD EPYC).", "The learned potential PET-OMat, relaxations of a supercell with a vacancy (161 atoms, 10 defect positions): 9.9 min on 16 vCPUs (AMD EPYC).", "r²SCAN relaxation in a fixed cell, 22 runs (4 k-points): from 74 s (161 atoms, 10 steps) to 8.6 min (161 atoms, spin-polarised, 12 steps) on 16 vCPUs (AMD EPYC), summing to 61 min.", "r²SCAN single point, 49 runs: from 21 s (54 atoms, 36 k-points) to 3.2 min (161 atoms, 4 k-points, spin-polarised) on 16 vCPUs (AMD EPYC), summing to 81 min.", "r²SCAN single point (54 atoms, 12 k-points): 37 s on 4 vCPUs (AMD EPYC).", "Together these used 40 vCPU-hours.", "Its runs, timed or not, include those on the perfect crystal, but not any shared ones behind its element's energy."]}}